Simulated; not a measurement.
{"capacitor": "A film of polar (Pca2₁) HfO₂ (001), 8 cation planes thick, at the polar bulk's lattice, between W(110) electrodes, with 1/2 O removed for each outermost cation at the top face", "model": "It's a periodic stack at 0 K, which starts as one domain with abrupt, coherent interfaces, though the search may move their outermost anions. One slab of the electrode joins the film's top to the next image's bottom, which shorts the capacitor. The cell's area is 78.5 Å², each plane has 6 of the film's cations, and the electrodes are strained onto it. Unless a change is named, the film starts stoichiometric, with each face ending in half of a plane of O, one for each outermost cation. Polarisation is counted from the cubic fluorite's, with every O kept between its two planes of cations.", "method": "Plane-wave PAW DFT in VASP 6.6.1 at 520 eV, with 2 irreducible k-points, Gaussian smearing of 0.15 eV and no spin. For each face the learned potential PET-MAD proposed structures, from a basin-hopping search of the registry and the outermost atoms' places, at one orientation of the electrode. Where it found several low ones, they were ranked by three DFT steps each, in a film of 6 cation planes whose middle was held as in the bulk. The whole stack's atoms and its third cell vector were then relaxed in r²SCAN+rVV10, with PET-MAD proposing the steps. Every other method is a single point on that structure. A barrier is the distance from the Fermi level to the film's band edge, extrapolated to its outermost cations along the straight line of the electrostatic potential at its middle's atoms, whose slope is the field. In a polar (001) fluorite that line is fitted with a tail from each face, which falls to 31% a plane, so its field is the one that the middle would have without the faces' distortions. r²SCAN+rVV10's edges are those of a crystal that repeats the film's middle, on a Γ-centred mesh and without spin–orbit coupling. Each other method's edges are those, moved by its difference from r²SCAN+rVV10 in the bulk. r²SCAN+rVV10, PBEsol, LDA and RPBE, whose gaps are too small, are each self-consistent in the whole stack, as is TASK, whose gap is wider. The values with HSE06's edges keep r²SCAN+rVV10's potential and Fermi level in the stack. The polarisation is the Berry phase of the crystal that repeats the middle, and the displacement field adds the electrons' response to the film's field, by PBEsol's optical permittivity. A layer's offset is null where it lacks a fifth or more of the bulk's anions. A contact is a pair within 1.2 times the sum of its covalent radii, and isn't a bond where anions lie between two metals.", "known_errors": "These ideal interfaces miss our marks against measured ones, which are rough, oxidised and full of defects. Our 52 barriers with HSE06's edges are a mean of 0.6 eV (28%) off, counting three that we couldn't calculate as wholly wrong, and their changes between electrodes 0.47 eV (94%), with 71% of signs right. In GaN the Fermi level always came out too near the valence band, by up to 1.2 eV. In our own tests, HSE06 in the whole stack differed from its edges alone by a mean of 0.15 eV, and by up to 0.7 (25%). An electrode twice as thick moved two stacks' barriers by up to 0.07 eV (3%), and Quantum ESPRESSO matched VASP's PBEsol barriers to a mean of 0.01 eV (under 1%). The barriers' changes on switching also miss our mark. Eight are a mean of 0.7 eV (130%) from measured ones, which is worse than guessing no change. SrRuO₃'s screening length on BaTiO₃ is 2.1 and 3.4 times two measured ones. An electrode twice as thick moved two stacks' changes by 0.05 eV (14 and 10%). The four built-in voltages that we checked against measurements were a mean of 1.3 V (about 190%) off, and two had the wrong sign. These energies have no measured values to be checked against. Faces of nearly the same energy can have very different barriers, and the search can miss a lower one. Between HfO₂, Hf₀.₅Zr₀.₅O₂ and ZrO₂ on one electrode, beyond the usual shift between those films, 30% of the barriers differed by over 0.25 eV (14% of their mean), and the worst by 2.5 eV, which can reverse the change on switching. So such a difference may come from the face that was found, and not from the film or electrode.", "numerical_checks": {"polarised_upwards": "The relaxation took 6 DFT points, and left a largest force of 0.034 eV/Å. With the faces' tails fitted, r²SCAN+rVV10's voltage across the film, as the top's barrier less the bottom's, is -0.25 V, where a plain line gives -0.43. A single point with spin ended with no moment over 0.05 µB. A finer k-mesh moves PBEsol's barriers by up to 0.006 eV (0.1% of its gap), and the voltage across the film from -0.211 to -0.210 V (by 1%).", "polarised_downwards": "The relaxation took 6 DFT points, and left a largest force of 0.027 eV/Å. With the faces' tails fitted, r²SCAN+rVV10's voltage across the film, as the top's barrier less the bottom's, is -0.55 V, where a plain line gives -0.34. A single point with spin ended with no moment over 0.05 µB. A finer k-mesh moves PBEsol's barriers by up to 0.014 eV (0.3% of its gap), and the voltage across the film from -0.508 to -0.508 V (by 0%)."}, "the_film's_bulk": {"lattice": "stress-free", "atoms_in_its_cell": 12, "that_cell's_r²SCAN+rVV10_edges_A": [5.221, 5.012, 5.035], "angles_deg": [90.0, 90.0, 90.0], "gaps_eV": {"r²SCAN+rVV10": 4.95, "PBEsol": 4.36, "LDA": 4.28, "RPBE": 4.54, "TASK": 5.82, "HSE06": 6.12}, "the_polar_phase's_r²SCAN+rVV10_polarisation_across_the_film_uC_per_cm2": 54.8, "its_PBEsol_optical_permittivity": 5.0}, "the_electrodes": {"crystal": "bcc W", "face": "W(110)", "r²SCAN+rVV10_bulk_a_b_c_A": [3.153, 3.153, 3.153], "principal_strains_to_fit_the_film_percent": [1.7, -0.1], "atomic_planes": 5, "atoms_in_its_first_plane": {"W": 11}}, "on_switching": {"about": "Each polarity has its own lowest interfaces, so these include any change in their bonding or registry, which a real electrode may not follow. The effective screening length is ε₀ times the barrier's change over the displacement field's, and is negative where that bonding outweighs the imperfect screening.", "the_bottom_electrode": {"electron_barrier_with_the_polarisation_pointing_away_less_towards_it_eV": {"r²SCAN+rVV10": -0.66, "PBEsol": -0.61, "LDA": -0.6, "RPBE": -0.63, "TASK": -0.72, "the_methods_agree_in_sign": "yes", "PBEsol_on_a_finer_k-mesh": -0.62}, "r²SCAN+rVV10_effective_screening_length_A": -0.053}, "the_top_electrode": {"electron_barrier_with_the_polarisation_pointing_away_less_towards_it_eV": {"r²SCAN+rVV10": 0.36, "PBEsol": 0.32, "LDA": 0.31, "RPBE": 0.33, "TASK": 0.42, "the_methods_agree_in_sign": "yes", "PBEsol_on_a_finer_k-mesh": 0.32}, "r²SCAN+rVV10_effective_screening_length_A": 0.029}, "built-in_voltage_as_the_top's_electron_barrier_less_the_bottom's_interpolated_to_no_displacement_field_V": {"r²SCAN+rVV10": -0.39, "PBEsol": -0.35, "LDA": -0.35, "RPBE": -0.36, "TASK": -0.44, "the_methods_agree_in_sign": "yes"}, "mean_of_the_two_electron_barriers_upwards_less_downwards_eV": {"r²SCAN+rVV10": -0.51, "PBEsol": -0.46, "LDA": -0.46, "RPBE": -0.48, "TASK": -0.57, "the_methods_agree_in_sign": "yes"}, "energy_polarised_upwards_less_downwards_J_per_m2": {"r²SCAN+rVV10": 0.25, "PBEsol": 0.21, "LDA": 0.19, "RPBE": 0.29, "the_methods_agree_in_sign": "yes", "PBEsol_on_a_finer_k-mesh": 0.21}, "r²SCAN+rVV10_voltage_on_the_top_electrode_that_would_make_both_equally_stable_to_first_order_V": -0.23}, "what_the_change_does": {"about": "These are against the same capacitor with no change. The changed face was searched afresh, so they include any change in its reconstruction or registry, which can outweigh a small change's own effect. The O goes to O₂ at 0 K, with no zero-point energy or correction of the molecule's binding.", "without_the_change": "It stays polar, with 107% of the bulk's polarisation across its middle.", "polarised_upwards": {"outcome": "It stays polar, with 95% of the bulk's polarisation across its middle.", "shift_of_the_top's_electron_barrier_eV": {"r²SCAN+rVV10": -0.87, "PBEsol": -0.79, "LDA": -0.78, "RPBE": -0.81, "TASK": -0.97, "the_methods_agree_in_sign": "yes"}, "energy_of_the_change_eV_for_each_atom_removed": {"r²SCAN+rVV10": 4.86, "PBEsol": 4.53, "LDA": 4.99, "RPBE": 4.03, "the_methods_agree_in_sign": "yes", "PBEsol_on_a_finer_k-mesh": 4.55}}, "polarised_downwards": {"outcome": "It stays polar, with 107% of the bulk's polarisation across its middle.", "shift_of_the_top's_electron_barrier_eV": {"r²SCAN+rVV10": -0.03, "PBEsol": -0.03, "LDA": -0.03, "RPBE": -0.02, "TASK": -0.04, "the_methods_agree_in_sign": "too close to tell"}, "energy_of_the_change_eV_for_each_atom_removed": {"r²SCAN+rVV10": 4.44, "PBEsol": 4.19, "LDA": 4.67, "RPBE": 3.56, "the_methods_agree_in_sign": "yes", "PBEsol_on_a_finer_k-mesh": 4.2}}}, "polarised_upwards": {"outcome": "It stays polar, with 95% of the bulk's polarisation across its middle.", "between_the_outermost_cation_planes_A": 17.47, "barriers_at_the_bottom_and_top_eV": {"HSE06's edges on r²SCAN+rVV10's line-up": {"for_electrons": [2.16, 1.91], "for_holes": [3.96, 4.21]}, "r²SCAN+rVV10": {"for_electrons": [1.74, 1.49], "for_holes": [3.22, 3.46]}, "PBEsol": {"for_electrons": [1.47, 1.26], "for_holes": [2.9, 3.11]}, "LDA": {"for_electrons": [1.4, 1.18], "for_holes": [2.89, 3.11]}, "RPBE": {"for_electrons": [1.6, 1.38], "for_holes": [2.95, 3.18]}, "TASK": {"for_electrons": [2.19, 1.89], "for_holes": [3.64, 3.94]}, "PBEsol_on_a_finer_k-mesh": {"for_electrons": [1.48, 1.27], "for_holes": [2.89, 3.1]}}, "upward_field_in_the_film_MV_per_cm": {"r²SCAN+rVV10": -1.4, "PBEsol": -1.2, "LDA": -1.2, "RPBE": -1.3, "TASK": -1.7}, "r²SCAN+rVV10_in_the_middle": {"upward_polarisation_of_its_structure_at_no_field_uC_per_cm2": 52.1, "upward_displacement_field_uC_per_cm2": 51.5, "strain_across_the_film_percent": 0.0}, "r²SCAN+rVV10_cation_planes_from_the_bottom": {"height_A": [0.0, 2.49, 5.02, 7.54, 10.06, 12.57, 15.09, 17.47], "cations'_offset_above_their_layer's_anions_A": [null, 0.26, 0.27, 0.28, 0.28, 0.28, 0.28, null], "that_offset_in_the_bulk_A": [0.29, 0.29, 0.29, 0.29, 0.29, 0.29, 0.29, 0.29], "states_at_the_Fermi_level_per_eV_and_cation": [0.1, 0.0062, 0.00032, 3.1e-05, 0.00014, 0.0021, 0.027, 0.31], "cations'_mean_Bader_charge_e": [2.43, 2.66, 2.66, 2.66, 2.66, 2.66, 2.64, 2.08]}, "r²SCAN+rVV10_interfaces": {"bottom": {"outermost_cations_to_the_electrode's_first_plane_A": 2.78, "that_plane's_buckling_A": 0.23, "outermost_non-metals'_heights_beyond_those_cations_A": {"O": [1.09, 1.17, 1.19, 1.33, 1.33, 1.46]}, "contacts_from_the_film_to_the_electrode": [{"pair": "O–W", "per_nm2": 19.1, "shortest_and_mean_A": [2.07, 2.19]}, {"pair": "Hf–W", "per_nm2": 28.0, "shortest_and_mean_A": [2.91, 3.42]}], "Bader_charge_of_the_electrode's_nearer_half_e_per_nm2": 3.06, "outermost_non-metals'_mean_Bader_charges_e": {"O": -1.26}, "search": "PET-MAD relaxed 192 structures, and DFT tried 4. In J/m² over the chosen one they had 0.00, 0.03, 0.07, 0.11 in r²SCAN+rVV10, roughly, and 0.00, 0.03, 0.05, 0.09 on PET-MAD."}, "top": {"outermost_cations_to_the_electrode's_first_plane_A": 2.46, "that_plane's_buckling_A": 0.31, "outermost_non-metals'_heights_beyond_those_cations_A": {"O": [0.17, 0.24, 0.72]}, "contacts_from_the_film_to_the_electrode": [{"pair": "O–W", "per_nm2": 5.1, "shortest_and_mean_A": [2.15, 2.2]}, {"pair": "Hf–W", "per_nm2": 33.1, "shortest_and_mean_A": [2.7, 3.26]}], "the_film_is_reconstructed_here": "Its atoms under the outermost cations lie up to 0.7 Å from the bulk's sites.", "Bader_charge_of_the_electrode's_nearer_half_e_per_nm2": -2.67, "outermost_non-metals'_mean_Bader_charges_e": {"O": -1.28}, "search": "PET-MAD relaxed 192 structures, and DFT tried 4. In J/m² over the chosen one they had 0.00, 0.08, 0.09, 0.21 in r²SCAN+rVV10, roughly, and 0.00, 0.05, 0.07, 0.08 on PET-MAD."}}, "r²SCAN+rVV10_structure": {"formula": "O93Hf48W55", "cell_A": [[5.221, 0.0, 0.0], [0.0, 15.035, 0.0], [-0.092, 6.02, 31.537]], "only_these_atoms_are_printed": "those from 0.7 Å inside the outermost cations' planes to 3.7 Å outside", "atoms_x_y_z_A": "W 3.38 13.06 -2.90; W 0.63 14.55 -2.89; W 2.09 6.27 -2.88; W 3.86 10.51 -2.83; W 4.90 4.96 -2.82; W 1.50 9.16 -2.73; W 0.95 11.77 -2.72; W 2.42 3.45 -2.72; W 2.95 0.77 -2.69; W 0.01 2.06 -2.68; W 4.36 7.58 -2.67; O 1.34 4.90 -1.46; O 4.12 3.67 -1.33; O 3.31 9.13 -1.33; O 0.67 13.36 -1.19; O 3.25 14.24 -1.17; O 0.57 8.30 -1.09; Hf 5.00 14.94 -0.06; Hf 2.40 7.62 -0.04; Hf 2.38 12.64 -0.02; Hf 5.02 9.99 -0.01; Hf 2.54 2.53 0.03; Hf 5.06 5.00 0.10; O 0.77 1.60 0.62; Hf 4.97 2.39 17.37; Hf 5.12 7.39 17.41; Hf 2.43 5.10 17.43; Hf 0.08 12.75 17.49; Hf 2.67 10.15 17.50; Hf 2.75 14.84 17.61; O 2.02 12.07 17.64; O 4.59 10.87 17.71; O 1.37 1.34 18.18; W 0.55 5.50 19.80; W 2.84 6.91 19.82; W 1.94 12.35 19.82; W 4.71 10.91 19.86; W 1.08 2.76 19.88; W 3.46 4.11 19.91; W 4.24 13.75 19.95; W 1.35 0.03 19.97; W 3.84 1.44 19.99; W 5.20 8.22 20.07; W 2.36 9.56 20.11"}}, "polarised_downwards": {"outcome": "It stays polar, with 107% of the bulk's polarisation across its middle.", "between_the_outermost_cation_planes_A": 17.51, "barriers_at_the_bottom_and_top_eV": {"HSE06's edges on r²SCAN+rVV10's line-up": {"for_electrons": [2.83, 2.28], "for_holes": [3.34, 3.88]}, "r²SCAN+rVV10": {"for_electrons": [2.4, 1.85], "for_holes": [2.59, 3.14]}, "PBEsol": {"for_electrons": [2.09, 1.58], "for_holes": [2.32, 2.83]}, "LDA": {"for_electrons": [2.0, 1.49], "for_holes": [2.33, 2.83]}, "RPBE": {"for_electrons": [2.22, 1.71], "for_holes": [2.36, 2.88]}, "TASK": {"for_electrons": [2.91, 2.31], "for_holes": [2.96, 3.55]}, "PBEsol_on_a_finer_k-mesh": {"for_electrons": [2.1, 1.59], "for_holes": [2.31, 2.81]}}, "upward_field_in_the_film_MV_per_cm": {"r²SCAN+rVV10": -3.1, "PBEsol": -2.9, "LDA": -2.9, "RPBE": -2.9, "TASK": -3.4}, "r²SCAN+rVV10_in_the_middle": {"upward_polarisation_of_its_structure_at_no_field_uC_per_cm2": -58.7, "upward_displacement_field_uC_per_cm2": -60.0, "strain_across_the_film_percent": -0.2}, "r²SCAN+rVV10_cation_planes_from_the_bottom": {"height_A": [0.0, 2.48, 4.98, 7.49, 10.0, 12.52, 15.04, 17.51], "cations'_offset_above_their_layer's_anions_A": [null, -0.31, -0.31, -0.31, -0.31, -0.3, -0.29, null], "that_offset_in_the_bulk_A": [-0.29, -0.29, -0.29, -0.29, -0.29, -0.29, -0.29, -0.29], "states_at_the_Fermi_level_per_eV_and_cation": [0.23, 0.0085, 0.00063, 5.7e-05, 4.9e-05, 0.00054, 0.0098, 0.24], "cations'_mean_Bader_charge_e": [2.28, 2.65, 2.66, 2.65, 2.65, 2.65, 2.65, 2.3]}, "r²SCAN+rVV10_interfaces": {"bottom": {"outermost_cations_to_the_electrode's_first_plane_A": 2.55, "that_plane's_buckling_A": 0.35, "outermost_non-metals'_heights_beyond_those_cations_A": {"O": [0.29, 0.33, 0.41, 0.45, 0.49, 0.86]}, "contacts_from_the_film_to_the_electrode": [{"pair": "O–W", "per_nm2": 8.9, "shortest_and_mean_A": [2.02, 2.11]}, {"pair": "Hf–W", "per_nm2": 30.6, "shortest_and_mean_A": [2.81, 3.27]}], "Bader_charge_of_the_electrode's_nearer_half_e_per_nm2": -0.21, "outermost_non-metals'_mean_Bader_charges_e": {"O": -1.25}, "search": "PET-MAD relaxed 192 structures, and DFT tried 4. In J/m² over the chosen one they had 0.00, 0.09, 0.09, 0.14 in r²SCAN+rVV10, roughly, and 0.00, 0.10, 0.14, 0.21 on PET-MAD."}, "top": {"outermost_cations_to_the_electrode's_first_plane_A": 2.71, "that_plane's_buckling_A": 0.27, "outermost_non-metals'_heights_beyond_those_cations_A": {"O": [1.16, 1.2, 1.3]}, "contacts_from_the_film_to_the_electrode": [{"pair": "O–W", "per_nm2": 8.9, "shortest_and_mean_A": [2.06, 2.16]}, {"pair": "Hf–W", "per_nm2": 29.3, "shortest_and_mean_A": [2.77, 3.39]}], "Bader_charge_of_the_electrode's_nearer_half_e_per_nm2": -0.34, "outermost_non-metals'_mean_Bader_charges_e": {"O": -1.26}, "search": "PET-MAD relaxed 192 structures, and DFT tried 4. In J/m² over the chosen one they had 0.00, 0.05, 0.15, 0.03 in r²SCAN+rVV10, roughly, and 0.00, 0.06, 0.09, 0.12 on PET-MAD."}}, "r²SCAN+rVV10_structure": {"formula": "O93Hf48W55", "cell_A": [[5.221, 0.0, 0.0], [0.0, 15.035, 0.0], [-2.391, -5.448, 31.616]], "only_these_atoms_are_printed": "those from 0.7 Å inside the outermost cations' planes to 3.7 Å outside", "atoms_x_y_z_A": "W 4.99 1.87 -2.74; W 2.67 0.54 -2.73; W 0.81 11.47 -2.59; W 3.71 10.11 -2.58; W 1.59 6.00 -2.58; W 3.91 7.35 -2.56; W 1.19 8.72 -2.55; W 2.05 3.21 -2.46; W 0.38 14.27 -2.42; W 4.51 4.66 -2.42; W 3.13 12.79 -2.40; O 3.75 8.72 -0.86; O 1.12 8.84 -0.49; O 1.91 3.22 -0.45; O 4.45 4.32 -0.41; O 0.53 14.27 -0.33; O 3.16 13.04 -0.29; Hf 2.46 10.23 -0.06; Hf 5.15 7.34 -0.02; Hf 5.10 12.39 0.00; Hf 2.56 5.08 0.02; Hf 2.49 14.92 0.03; Hf 0.00 2.50 0.03; O 1.90 4.02 16.82; O 4.56 13.40 16.91; Hf 2.83 12.48 17.48; Hf 0.24 9.96 17.50; Hf 2.87 2.36 17.50; Hf 0.21 5.00 17.52; Hf 2.81 7.38 17.54; Hf 0.27 0.08 17.55; O 1.98 0.78 18.67; O 4.57 1.67 18.71; O 1.79 5.94 18.82; W 0.75 7.41 20.11; W 3.61 6.02 20.16; W 5.00 12.90 20.16; W 2.11 14.22 20.18; W 2.60 11.55 20.19; W 4.13 3.26 20.20; W 3.11 8.81 20.22; W 0.26 10.12 20.26; W 1.24 4.58 20.31; W 1.73 1.99 20.34; W 4.47 0.47 20.38"}}, "run_times": ["r²SCAN+rVV10 relaxation of the film's bulk crystal in VASP (12 atoms): 678 s on 32 vCPUs (AMD EPYC).", "r²SCAN+rVV10, PBEsol, LDA, RPBE, TASK band edges of the film's bulk crystal in VASP (12 atoms): 100 s on 32 vCPUs (AMD EPYC).", "HSE06 band edges of the film's bulk crystal in VASP (12 atoms): 1,671 s on 32 vCPUs (AMD EPYC).", "r²SCAN+rVV10 Berry phases and PBEsol optical permittivity of the film's bulk crystal in VASP (12 atoms): 1,045 s on 32 vCPUs (AMD EPYC).", "r²SCAN+rVV10 relaxation of an electrode's bulk crystal in VASP (2 atoms): 181 s on 16 vCPUs (AMD EPYC).", "r²SCAN+rVV10 relaxation and single points of a molecule in VASP (2 atoms): 313 s on 16 vCPUs (AMD EPYC).", "search for an interface's structure with the learned potential PET-MAD, 4 runs (124 to 127 atoms): 658 to 1,030 s each on 32 vCPUs (AMD EPYC).", "first relaxation of a capacitor with the learned potential PET-MAD, 18 runs (160 to 199 atoms): 16 to 66 s each on 8 vCPUs (AMD EPYC, Intel Xeon).", "r²SCAN+rVV10 relaxation of a capacitor in VASP, with steps from PET-MAD, 18 runs (160 to 199 atoms): 1,490 to 6,269 s each on 32 vCPUs (AMD EPYC, Intel Xeon).", "r²SCAN+rVV10 single point of a capacitor in VASP, with Bader charges by critic2, 3 runs (196 to 199 atoms): 1,097 to 1,316 s each on 32 vCPUs (AMD EPYC, Intel Xeon).", "PBEsol, LDA, RPBE single points of a capacitor in VASP, 3 runs (196 to 199 atoms): 1,075 to 1,734 s each on 32 vCPUs (AMD EPYC, Intel Xeon).", "PBEsol single point of a capacitor in VASP, 3 runs (196 to 199 atoms): 1,160 to 2,180 s each on 32 vCPUs (AMD EPYC, Intel Xeon).", "r²SCAN+rVV10 single point of a capacitor with spin in VASP, 3 runs (196 to 199 atoms): 2,466 to 3,774 s each on 32 vCPUs (AMD EPYC, Intel Xeon).", "TASK single point of a capacitor in VASP, 3 runs (196 to 199 atoms): 1,234 to 1,502 s each on 32 vCPUs (AMD EPYC, Intel Xeon).", "r²SCAN+rVV10 band edges and Berry phase of a crystal that repeats the film's middle in VASP, 3 runs (12 atoms): 71 to 104 s each on 32 vCPUs (AMD EPYC, Intel Xeon)."]}